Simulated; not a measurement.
{"material": "amorphous C₅₀Si₃₀H₁₄B₆ at 2.181 g/cm³", "nominal_atomic_percent": {"B": 6.0, "C": 50.0, "H": 14.0, "Si": 30.0}, "how_its_cells_were_made": "Learned potentials (NEPs) cooled 6 melts of about 110 atoms (starting temperature 3500 to 3900 K) at 7.6 to 34 K/ps, at the stated density. Of several coolings of each, the amorphous one of lowest energy was annealed by the learned potential PET-MAD. The amorphous ones were 6 from the NEP fitted to PBEsol. VASP, in r²SCAN+rVV10 without spin, then relaxed each glass's atoms at 0 K. Springs hindered gas molecules from forming while it was hot. The density is an input. So fast a quench leaves far more dangling bonds than a real film has, and the composition may really crystallise or unmix.", "cell": "Number 2 of 6. One cell's values scatter about the glass's.", "atoms_in_the_cell": {"B": 6, "C": 55, "H": 16, "Si": 33}, "structure": {"method": "A learned potential's quench, last relaxed in r²SCAN+rVV10 by our DFT code.", "cubic_cell_side_angstrom": 10.83, "positions_angstrom": {"B": [[10.0, 9.56, 7.56], [4.45, 1.16, 7.86], [6.85, 5.88, 6.98], [8.37, 6.25, 1.75], [2.51, 3.16, 10.22], [10.62, 8.52, 5.79]], "C": [[2.85, 0.11, 3.29], [0.42, 10.2, 8.21], [3.24, 10.2, 9.64], [3.5, 4.27, 0.06], [3.42, 5.78, 10.19], [5.72, 9.28, 10.2], [0.54, 3.13, 2.65], [5.17, 2.46, 8.93], [2.14, 1.88, 0.3], [1.56, 3.36, 9.02], [7.08, 4.74, 9.89], [3.29, 0.3, 8.34], [5.91, 1.21, 8.66], [9.96, 2.22, 0.49], [5.09, 6.04, 4.37], [3.39, 1.59, 3.32], [7.16, 1.35, 7.73], [7.11, 3.74, 5.52], [2.54, 3.98, 4.99], [5.04, 1.31, 0.74], [9.34, 9.49, 6.07], [7.92, 6.5, 6.02], [9.14, 8.58, 8.47], [1.39, 7.47, 9.42], [2.7, 5.45, 2.39], [0.73, 2.2, 8.6], [0.99, 8.98, 4.85], [4.58, 2.07, 6.4], [9.84, 1.99, 5.79], [8.23, 2.25, 8.42], [10.06, 4.72, 4.71], [7.97, 0.18, 10.56], [8.2, 7.34, 0.62], [2.01, 6.24, 9.71], [10.28, 0.29, 3.48], [6.61, 4.36, 6.85], [6.97, 3.53, 0.12], [8.19, 2.6, 3.04], [6.21, 8.13, 7.48], [0.42, 2.19, 5.45], [0.09, 10.38, 9.86], [5.24, 7.22, 1.39], [10.8, 7.15, 6.58], [1.51, 1.26, 5.72], [4.25, 8.95, 9.81], [9.23, 5.04, 1.19], [7.07, 1.73, 3.4], [3.32, 4.22, 1.64], [5.99, 6.84, 7.87], [2.86, 10.22, 1.9], [7.26, 0.81, 4.53], [9.99, 5.53, 9.04], [7.35, 5.59, 2.8], [4.67, 4.05, 2.47], [9.53, 4.62, 7.81]], "H": [[9.87, 5.36, 3.84], [3.49, 10.34, 3.96], [6.56, 10.8, 4.53], [1.94, 8.61, 5.27], [3.54, 9.37, 1.94], [1.87, 9.8, 1.66], [5.55, 8.97, 7.68], [0.88, 8.41, 3.91], [4.25, 8.44, 8.84], [4.87, 7.03, 4.8], [0.98, 6.73, 6.41], [7.56, 0.35, 7.54], [10.01, 10.21, 2.92], [6.35, 9.12, 9.31], [1.61, 5.46, 2.45], [2.98, 6.42, 1.96]], "Si": [[10.68, 3.96, 1.02], [9.93, 2.7, 7.69], [3.14, 2.27, 5.15], [0.77, 4.84, 9.73], [4.04, 7.36, 0.12], [5.55, 5.81, 2.52], [9.14, 0.3, 5.06], [8.03, 8.24, 6.84], [6.9, 5.51, 4.64], [8.62, 5.82, 10.42], [9.99, 1.85, 2.4], [0.83, 3.75, 4.44], [4.93, 3.65, 7.54], [9.61, 5.7, 6.23], [7.77, 4.04, 8.28], [1.59, 0.72, 7.61], [9.12, 9.79, 9.96], [10.53, 7.25, 8.48], [5.11, 2.09, 2.53], [2.27, 2.64, 2.05], [6.17, 0.26, 10.35], [7.8, 4.03, 1.83], [3.66, 4.91, 3.96], [5.15, 2.99, 10.68], [6.42, 2.01, 5.96], [8.82, 3.32, 4.82], [6.56, 8.04, 0.56], [1.19, 10.77, 4.28], [8.34, 1.98, 10.37], [0.49, 1.37, 10.33], [3.35, 0.49, 0.42], [5.09, 5.57, 9.0], [1.56, 9.31, 9.47]]}}, "density": {"method": "It's an input.", "g_per_cm3": 2.18}, "pressure": {"method": "The static pressure at that density, in r²SCAN+rVV10 by our DFT code.", "known_error": "It was within 1.5 GPa of VASP's in 19 films. It depends on the quench, and isn't a prediction of a deposited film's stress.", "gpa": -6.8}, "thermal_conductivity": {"method": "Calculated by the harmonic theory of Allen and Feldman, in r²SCAN+rVV10 without spin, by our plane-wave PAW DFT code. That relaxed the cell's atoms again at its volume, to 0.003 eV/Å, and found its force constants by perturbation theory, at 500 eV and the k-point (¼, ¼, ¼). They were interpolated to 4×4×4 wavevectors. The long-ranged forces of the Born charges are left out in this cell, where the filled and empty levels at that k-point, which may be a defect's, lie within 0.5 eV, and the levels there are smeared by 0.05 eV. A mode's diffusivity sums its couplings to the others by the heat flux, and we gave that sum's delta function a Gaussian's standard deviation of 1.9 meV, which is four spacings of the lower half of the modes. The modes have Bose–Einstein statistics, and the structure is frozen at every temperature. Anharmonicity, the long free paths of sound waves, any electrons' heat and a film's interfaces are left out.", "known_error": "It failed its check, and can read far too low. For 17 films of silicon nitride, silicon and carbon at room temperature, it gave a median 0.7 of the measured value, and 0.4 to 1.0 for eight in ten. It told them apart no better than one constant does. Hydrogenated silicon came out at a third of the measured value, and a bulk diamond-like carbon at under a tenth. Three carbon films read 0.8 to 1.5 at room temperature, and 0.4 to 0.9 at 100 K.", "cautions": ["Some of these results are doubtful; see the notes after them."], "at_300_k_w_per_m_k": 0.851, "along_x_y_and_z_at_300_k_w_per_m_k": [0.962, 0.783, 0.809], "by_temperature_w_per_m_k": {"100 K": 0.348, "150 K": 0.542, "200 K": 0.683, "250 K": 0.781, "300 K": 0.851, "400 K": 0.939, "500 K": 0.988, "600 K": 1.02}, "notes_on_the_results": {"cautions": ["In this cell, halving or doubling the Gaussian changes the value at 100 K by 18%."]}}, "run_times": ["r²SCAN+rVV10 relaxation, perturbation theory and Allen–Feldman sums in our DFT code (110 atoms): 510 s on 16 vCPUs (AMD EPYC)."]}